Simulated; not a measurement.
{"formula": "ScAgGa2", "space_group": "Cmcm", "property": "optical response and colour of a metal", "method": {"name": "r²SCAN", "program": "dft", "known_error": "In our tests on 21 metals, its reflectance near 633 nm missed the measured one by 4 percentage points in the median, but by 19 to 28 in copper, TiN and AuAl₂, and in an earlier test by 38 in VN."}, "notes": ["The spectrum is that of independent particles, without local fields or spin–orbit coupling. The free electrons' damping isn't calculated, but taken as 0.1 eV. The transitions between bands are smeared by 0.1 eV, and their lifetimes, which would smooth peaks and dips, are left out.", "A reflectance is a flat surface's at normal incidence, and the colour is that of its mirror reflection in daylight. They and ε are means over polarisations. The film is free-standing and has that mean ε, and the sunlight is AM1.5G. The sphere is far smaller than the wavelength, and a value for a range is a mean over photon energy. The dip is the lowest clear local minimum from 390 to 750 nm, and its place is only rough.", "r²SCAN puts the filled d bands of Ag too high, so any transitions from them begin too low, in a true metal by some tenths of an eV.", "The lowest plasmon is taken as the first energy at which ε₁ rises through zero with an ε₂ under 2, or under 5 if that zero is sharp. The strongest peak of energy loss can lie far higher. Over 8 eV ε₁ often grazes zero, so the plasmon can be many eV wide, and another zero could have counted. Its energy hasn't been tested against measurement."], "caution": "The crystal's structure or ground state is in some doubt; see the notes after the results.", "values": {"unscreened_plasma_energy_of_free_electrons_eV": 4.31, "least_unscreened_plasma_energy_over_polarisations_eV": 3.83, "polarisation_of_plasmon_and_onset": "along b", "lowest_plasmon_eV": 13.75, "interband_onset_eV": null, "reflectance_percent": {"450 nm": 52, "550 nm": 56, "633 nm": 56, "650 nm": 56}, "permittivity_at_633_nm": {"ε1": 2.0, "ε2": 23}, "dip_in_reflectance": {"wavelength_nm": 410, "reflectance_percent": 50}, "interband_ε2": {"0.5 eV": 36, "0.75 eV": 38, "1 eV": 27, "1.25 eV": 27, "1.5 eV": 30, "2 eV": 23, "3 eV": 15, "5 eV": 7.9}, "colour_CIELAB": {"L*": 79, "a*": 0, "b*": 4, "C*": 4}, "sunlight_absorbed_by_an_opaque_piece_percent": 43, "daylight_through_a_10_nm_film_percent": 22, "width_of_hyperbolic_range_eV": 0.0, "absorption_of_a_small_sphere_in_water_um2_per_um3": {"400 to 700 nm": 14, "700 to 1350 nm": 4.8}, "mean_interband_ε2_from_800_to_2500_nm": 31}, "structure": {"cell": {"a": 4.311, "b": 10.235, "c": 6.441}, "sites": [["Sc", "4c", 0, 0.0843, 0.25], ["Ag", "4c", 0, 0.7956, 0.25], ["Ga", "8f", 0, 0.3822, 0.0486]], "relaxed_in": "r²SCAN", "starting_structure": "a guess, made by putting other elements into a known structure and scaling its cell"}, "ground_state": {"method": "r²SCAN", "program": "dft", "energy_above_hull_meV_per_atom": 60, "magnetic_order": "none"}, "notes_on_the_results": {"notes": ["The free electrons' plasma energy is 4.31 eV (4.1 along a, 4.9 along b and 3.8 along c). The plasmon is given for light polarised along b, where the crystal conducts best. That polarisation's ε₁ first rises through zero at 1.14 eV, but with an ε₂ of 26 that is too damped to count as a plasmon. The lowest zero that is sharp, or has little loss, is the plasmon at 13.75 eV.", "Up to 8 eV, the mean ε₂ of the transitions between bands has a local peak of 32 at 1.4 eV. For light polarised along b, the ε₂ of the transitions between bands is already over 1 at 0.3 eV, the lowest energy that is looked at, so no onset is given. A clear window, in which it stays under 1 just above the plasmon, is looked for only where the plasmon lies under 5 eV.", "At 633 nm, by axis, ε is 14 + 21i along a, −5.5 + 25i along b and −2.4 + 22i along c. Depending on the polarisation, it reflects 50% along a, 62% along b and 57% along c, a contrast of 12 points.", "The absorption of a small sphere of it in water has no strong, clear peak between 0.5 and 5 eV, but rises to 61 μm² per μm³ by 5 eV. The sphere's plasmon needs ε₁ near −3.5 and a small ε₂.", "From 1.45 eV to 3.46 eV, ε₁ is negative for one polarisation and positive for another, and that is the widest of several such stretches. But to count as hyperbolic it has to be larger in size than ε₂ in both, and no such range is 0.05 eV wide. Within that stretch it comes nearest at 2.10 eV, where ε is 9.6 + 27i along a, −7.8 + 22i along b and −2.1 + 20i along c.", "The remaining notes are on the crystal's structure and ground state.", "Another structure of this formula, one built by analogy with a form of TbAgGa₂, in space group Pnma, lies 55 meV per atom below the crystal."]}, "run_times": {"this_property": ["r²SCAN single point with independent-particle optics (8 atoms, 480 k-points, 240-point k-mesh for the optics, 111 bands, k·p interpolation between the k-points): 2.0 min on 4 vCPUs (Intel Xeon)."]}}